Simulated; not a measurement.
{"formula": "Ba4Ga3Ge", "space_group": "Pmm2", "property": "magnetic ground state among collinear orders", "method": {"name": "r²SCAN", "program": "dft", "known_error": "On metals with no moment on V to Ni or in an f shell in our tests, it told rightly whether a magnet has a net moment or is an antiferromagnet in 4 of 7, gave moments to 7 of 18 that have no magnetic order, and made weak magnets' moments several times too large. Its competing phases and elements may have used any of our builds. Put on one zero, their energies agreed within 0.13 meV per atom in nine of ten, but about one magnetic run in fifty ended in another state."}, "notes": ["The moments are spins alone, and a site's is that within a sphere whose radius is about 0.4 of its atom's shortest bond.", "A label such as Ga1 counts that element's sites, in the structure's order."], "caution": "Some of these results are doubtful; see the notes after them.", "values": {"magnetic_order": "antiferromagnetic", "kind_of_order_is_decided_in_this_method": true, "net_moment_μB_per_formula_unit": 0.0, "site_moments_μB": {"Ga1": [0.1, -0.1], "Ga2": [0.11, -0.11], "Ga3": [0.1, -0.1]}, "list_of_orders": [{"order": "the ground state's order", "energy_meV_per_magnetic_atom": -9.1}, {"order": "parallel spins", "energy_meV_per_magnetic_atom": 0}, {"order": "no moments", "energy_meV_per_magnetic_atom": 15.2}]}, "structure": {"cell": {"a": 4.46, "b": 4.927, "c": 12.803}, "sites": [["Ba", "1a", 0, 0, 0], ["Ba", "1b", 0, 0.5, 0.495], ["Ba", "1c", 0.5, 0, 0.2684], ["Ba", "1d", 0.5, 0.5, 0.7844], ["Ga", "1a", 0, 0, 0.6956], ["Ga", "1b", 0, 0.5, 0.1948], ["Ga", "1c", 0.5, 0, 0.5835], ["Ge", "1d", 0.5, 0.5, 0.0739]], "relaxed_in": "r²SCAN", "starting_structure": "a calculated one from the Alexandria database"}, "ground_state": {"method": "r²SCAN", "program": "dft", "energy_above_hull_meV_per_atom": 47}, "notes_on_the_results": {"notes": ["By their coarse meshes of k-points, the list's energies can be several meV off.", "Spins are opposed in all of the Ga1–Ga3 pairs at 2.65 Å. The spins form (210) layers 1.0 Å apart, two up and two down. Only some starts reach its moments, and DFT often gives such a metal moments that the real one lacks, so this one's may not be real.", "This is the lowest state found from seven collinear starts. The list's distances and energies, per Ga, are from rougher runs with fewer k-points, on the structure relaxed from parallel spins. With the two compared states relaxed and with the full k-points, this state lies 13.6 meV per Ga below parallel spins.", "In its magnetic order, a distortion shifts atoms by up to 0.01 Å, which is averaged out in the structure that is given."]}}